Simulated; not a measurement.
{"property": "core-level binding energies and their shifts (XPS)", "surface": "bare Cu(111)", "species": "Cl2 (chlorine), after a reaction on the surface. It is split into 2 × Cl (bonded to the surface's Cu). Within the adsorbate 1 Cl–Cl bond opened.", "structure_from": "r²SCAN+rVV10 in our DFT code relaxed it, after a search with a learned potential. That search was for the whole adsorbate and met this product on the way, so other products may lie lower, and the barrier to it wasn't calculated. In that functional it lies at -4.60 eV from the clean slab and the free adsorbate.", "series": ["Core levels of the products of the adsorption of the halogens on bare Cu(111), changing the halogen", "Core levels of the products of the adsorption of chlorinating gases on bare Cu(111), changing the gas", "Core levels of the products of the adsorption of Cl2 on the close-packed faces of bare metals, changing the metal", "Core levels of the products of the adsorption of Cl2 on the metals, nitrides and oxides that meet in selective deposition, changing the surface"], "slab": "The slab was cut from the bulk crystal, with 4 atomic layers. The lowest 2 are held at the bulk's places. Here its cell has 64 Cu and 2 Cl in all, on 0.88 nm², which makes 1.14 of the added species per nm².", "definition": "A binding energy is the energy that takes one electron out of that atom's core shell, with the other electrons relaxed and the nuclei held, as in the main line of an X-ray photoelectron spectrum (XPS). It counts from the Fermi level. For a shift from a gas, the clean face's work function is added. A shift is this line less the other, so that a positive one is a higher binding energy. Its initial-state part is the change in the depth of the shell's Kohn–Sham level without a hole, and its final-state part is the rest, which is negative where the hole is better screened. Satellites, multiplets and vibrations are left out.", "method": "Plane-wave PAW DFT in VASP 6.6.1, in r²SCAN, RPBE and PBEsol, all on that one structure, with a cutoff of 450 eV, real-space projectors, Gaussian smearing of 0.15 eV, a shifted 4×4 mesh, and the Coulomb kernel cut off across the vacuum. The PAW files are Cu and Cl_GW. Each energy is the difference of two self-consistent total energies, with and without the hole (ΔSCF). The hole is spherical and has no spin, and the rest of the core is frozen. The runs have no spin. The electron goes to the Fermi level. Our own classical correction, for a charge and its mirror image with the calculated dipole, takes out the repulsion of the hole's periodic images. Charges are Bader's, from critic2, and count the hole's own. They're only a rough guide to a shift, since a hole makes its atom's basin swell, and the border between two atoms of one element moves easily. So a species' gain of Bader electrons overstates what the hole draws from the slab, most of all where its atom is bonded to the surface. A bond here is a distance within about 0.4 Å of the sum of two covalent radii.", "scale": "The calculation gives only differences, so each functional is made to match one measured line of each element, which no shift depends on: Cl 2p3/2 at 207.39 eV in HCl gas (as given by Beach, 1985); Cu 2p3/2 at 932.7 eV from the Fermi level in copper (as given by the X-Ray Data Booklet).", "known_errors": "Our lab check was on faces of metals, clean and with atoms or small molecules. r²SCAN missed 19 measured shifts of the substrate's own top atoms by 0.07 eV on average, or 20% of their mean size (RPBE by 0.06 eV and PBEsol by 0.06 eV), and by 0.1 at most, and had the right sign in 15 of the 15 of 0.2 eV or more. It missed 34 binding energies by 0.20 eV on average, or 0.05% (RPBE by 0.26 eV and PBEsol by 0.27 eV), and by 0.7 at most. In a change of those from one species or surface to another it missed by 0.29 eV, or 23% of the changes' mean size. That met our own marks. On the molecules by which we chose the PAW files, r²SCAN's shifts differed on average from those of all-electron PySCF, whose whole core relaxes, by 0.09 eV for Cl (3%; 7 molecules; 0.03 eV in the final-state part alone) and 0.09 eV for Cu (16%; 3 molecules; 0.10 eV in the final-state part alone). In tests on Al, Cu or Ru, a line moved by 0.02 eV on average and 0.07 at most with the holes twice as far apart, at the same coverage (6 holes, in PBEsol); by 0.01 eV on average and 0.02 at most with a finer k-mesh (6 holes, in PBEsol); by 0.04 eV on average and 0.14 at most with a cutoff of 600 eV and exact projectors (6 holes, in r²SCAN). At the top of a tall species the holes' distance moved one by 0.11 eV. No thicker slab of a metal was tested. No shift of a surface species from a free molecule was checked against measurements, and such a one also has the error of the face's vacuum level. The lines are for this coverage, and include the field of the species in the other cells. In three PBEsol tests outside metals, a quarter of the coverage moved a line by 0.14 to 0.37 eV, or 14 to 27% of the species' change to the vacuum level. A line also depends on its structure: bonds 0.02 Å shorter moved one molecule's Hf 4f by 0.22 eV.", "substrate": {"about": "Its own lines are of a hole in a supercell of 64 atoms of the bulk crystal, at the slab's calculated lattice. The scales' crystals have lattices of their own, so even a pure metal's line can differ a little from the one that sets its scale.", "binding_energy_eV": {"Cu 2p3/2": {"r²SCAN": 932.8, "RPBE": 932.81, "PBEsol": 932.81}}, "clean_face's_work_function_eV": {"r²SCAN": 4.85, "RPBE": 4.61, "PBEsol": 4.92}, "work_function_with_the_species_in_r²SCAN_eV": 5.04}, "lines": [{"line": "Cl 2p3/2", "atom": "Cl1", "which_is": "Cl, bonded to 3 Cu of the surface", "atoms_like_it_with_itself": 2, "bond_lengths_ang": {"surface Cu": [2.35, 2.36, 2.37]}, "height_over_the_clean_face's_outermost_heavy_atom_ang": 1.9, "binding_energy_eV": {"r²SCAN": 198.29, "RPBE": 198.37, "PBEsol": 198.37}, "shifts": [{"from": "free Cl2's Cl bonded to Cl", "eV": {"r²SCAN": -4.77, "RPBE": -4.86, "PBEsol": -4.62}, "initial-state_part_in_r²SCAN_eV": -1.08, "final-state_part_in_r²SCAN_eV": -3.69}], "in_r²SCAN": {"bader_charge_without_and_with_the_hole_e": [-0.54, -0.03], "species'_gain_of_bader_electrons_with_the_hole": 0.52, "correction_for_the_hole's_images_already_included_eV": -0.02}}, {"line": "Cu 2p3/2", "atom": "Cu2", "which_is": "surface Cu bonded to 9 Cu, and to Cl of the species", "atoms_like_it_with_itself": 6, "bond_lengths_ang": {"Cu": "2.47 to 2.58", "species Cl": [2.37]}, "height_over_the_clean_face's_outermost_heavy_atom_ang": 0.0, "binding_energy_eV": {"r²SCAN": 932.58, "RPBE": 932.58, "PBEsol": 932.58}, "shifts": [{"from": "the substrate's own line", "eV": {"r²SCAN": -0.22, "RPBE": -0.23, "PBEsol": -0.23}, "initial-state_part_in_r²SCAN_eV": -0.33, "final-state_part_in_r²SCAN_eV": 0.11}], "in_r²SCAN": {"bader_charge_without_and_with_the_hole_e": [0.13, 0.63], "range_of_the_like_atoms'_initial-state_shifts_from_this_one_eV": [-0.08, 0.02], "correction_for_the_hole's_images_already_included_eV": 0.0}}], "agreement_of_the_functionals": {"shifts_whose_sign_they_agree_on": 2, "shifts_whose_sign_they_disagree_on": 0, "their_mean_span": "0.12 eV, or 5% of the shifts' mean size"}, "clean_face's_top_atoms'_binding_energies_in_r²SCAN_eV": ["Cu bonded to 9 Cu, 0.0 Å deep: 932.48", "Cu bonded to 12 Cu, 2.0 Å deep: 932.77"], "structure": {"about": "In Å, with z along the outward normal. The atoms with lines are numbered, and the rest of the species and the slab's nearest atoms follow.", "cell_ang": [[10.07, 0.0, 0.0], [-5.035, 8.721, 0.0], [0.0, 0.0, 18.0]], "atoms": ["Cl1 0.00 0.00 0.00", "Cu2 -1.32 -0.76 -1.82", "Cl 3.77 0.70 -0.02", "Cu -0.04 1.49 -1.83", "Cu 3.76 -0.79 -1.83", "Cu 5.05 1.47 -1.83", "Cu 1.23 -0.79 -1.85", "Cu 2.48 1.49 -1.84", "Cu -3.79 -0.76 -1.91", "Cu -2.55 -2.93 -1.88", "Cu -2.52 -0.02 -3.89", "Cu -1.27 -2.18 -3.89", "Cu -2.55 1.46 -1.90", "Cu -0.03 -2.95 -1.89", "Cu -0.01 -0.01 -3.89", "Cu -1.28 -5.06 -1.90", "Cu -3.80 -2.20 -3.91", "Cu 1.24 -2.18 -3.89", "Cu -1.26 2.16 -3.90"]}, "run_times": ["the ground state of a slab in VASP, in PBEsol and then RPBE and then r²SCAN (66 atoms): 1,305 s on 16 vCPUs (Intel Xeon).", "a core hole of a slab in VASP, in PBEsol and then RPBE and then r²SCAN, 2 runs (66 atoms): 1,095 to 2,684 s each on 16 vCPUs (AMD EPYC, Intel Xeon)."]}